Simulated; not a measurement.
{"formula": "RbBrO3", "space_group": "R3m", "property": "spin–orbit splittings at the band edges", "method": {"name": "r²SCAN with spin–orbit coupling", "program": "dft", "known_error": "In our tests on 11 semiconductors with no atom heavier than tellurium, r²SCAN's split-off energies were typically 5% under the measured ones (in Carrier and Wei, arXiv:cond-mat/0403409), while its gaps are usually too narrow, and its spin splittings have had only one test against measurement (Sakano et al., arXiv:1205.3005)."}, "notes": ["The bands, and so the gap, were made self-consistent with spin–orbit coupling, with no atom moved.", "Coordinates of k are in the reciprocal axes of the conventional cell.", "The remaining notes are on the crystal's structure and ground state.", "The gap in r²SCAN is typically 20 to 30% too narrow, by our tests."], "caution": "The crystal's structure or ground state is in some doubt; see the notes after the results.", "structure": {"cell": {"a": 6.204, "c": 8.099}, "sites": [["Rb", "3a", 0, 0, 0], ["Br", "3a", 0, 0, 0.4731], ["O", "9b", 0.1409, 0.8591, 0.3877]], "relaxed_in": "r²SCAN", "starting_structure": "a calculated one from the Materials Project"}, "values": {"r²SCAN_gap_without_the_coupling_eV": 4.4, "r²SCAN_gap_with_the_coupling_eV": 4.31, "valence_top_at": "near k = (0.01, 0.01, 1.49)", "conduction_bottom_at": "near k = (0.01, 0.01, 1.49)", "valence_spin_splitting_meV": 3, "valence_spin_splitting_coefficient_α_eV_Å": 0.07, "conduction_spin_splitting_meV": 6, "conduction_spin_splitting_coefficient_α_eV_Å": 0.18}, "ground_state": {"method": "r²SCAN", "program": "dft", "energy_above_hull_meV_per_atom": 134, "magnetic_order": "none"}, "notes_on_the_results": {"notes": ["Without the coupling, neither edge is a threefold level that lies clear of the other bands, so no split-off energy is given.", "Spins at the valence edge: the band's two branches lie 3.1 meV apart. The edge lies 0.022 Å⁻¹ from the zone-boundary point k = (0, 0, 1.5), where time reversal makes them meet, and 1.0 meV higher than the band there. Near that point they part by 2αk, with a linear coefficient α of 0.07 eV Å across [0 0 1] and next to nothing along it. The spins circle round the point at right angles to k, in Rashba's pattern. Their component along any one axis makes up at most 50% of their squared length, with each direction of k weighted by its splitting squared. Rashba's pattern makes up 100% of the spins' squared length, with the same weights.", "Spins at the conduction edge: the band's two branches lie 6.1 meV apart. The edge lies 0.017 Å⁻¹ from the zone-boundary point k = (0, 0, 1.5), where time reversal makes them meet, and 1.7 meV lower than the band there. Near that point they part by 2αk, with a linear coefficient α of 0.18 eV Å across [0 0 1] and next to nothing along it. The two branches carry next to no spin.", "The remaining notes are on the crystal's structure and ground state.", "Learned potentials relaxed some other structures of this formula and put them higher, and DFT didn't calculate them, so one may still be lower."]}, "run_times": {"this_property": ["r²SCAN+SOC single point with band energies (5 atoms, 108 k-points, with a search for the band edges over many further k-points): 7 s on 16 vCPUs (AMD EPYC)."]}}